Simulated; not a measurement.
{"series": "Loss of CO from M(CO)5(NH3) as a neutral molecule, in the gas", "what_changes": "the central atom, M", "about": "These values are gathered from the members' own records, and the series may have further members that aren't given here. A pair of members is compared in the methods that have both. The methods disagree on it if two put it in opposite orders, each by more than any stated margin, and it's otherwise too close to tell if one is within that margin. Signs are counted likewise. A percentage is null where the mean size is within the margin. Agreement between methods doesn't show that they're right.", "quantities": [{"quantity": "the reaction's enthalpy at 298 K, in kJ/mol", "methods_and_checks": ["Single points, in Gaussian bases, on PBE0-D3(BJ) structures, with shared vibrational and spin–orbit terms. CCSD(T) is in a triple-zeta basis, with MP2's correction to quadruple zeta. A member may never have been made. The check that follows covers only the members that are marked as within it. On 25 measured binding enthalpies of neutral ligands (mostly CO on transition metals, and amines and ethers on group 13), ωB97M-V is off by a mean of 13 kJ/mol (12%), and misses the marks that were set beforehand."], "members": [{"member": "Cr(CO)5(NH3)", "note": "It's within the check. The DFT code warned of Cr(CO)5(NH3) in CCSD(T) (failed full ci check), so that method's value is less sure. The DFT code warned of Cr(CO)4(NH3) in CCSD(T) (failed full ci check), so that method's value is less sure.", "ωB97M-V": 138.8, "PBE0-D3(BJ)": 161.3, "r²SCAN-D4": 168.0, "ωB97M(2)": 157.1, "CCSD(T)": 147.1}, {"member": "W(CO)5(NH3)", "note": "It's within the check.", "ωB97M-V": 166.3, "PBE0-D3(BJ)": 186.2, "r²SCAN-D4": 191.2, "ωB97M(2)": 177.5, "CCSD(T)": 165.4}], "agreement": {"margin": 4.0, "all methods": {"on_each_member's_sign": {"agree": 2, "disagree": 0}, "on_each_pair's_order": {"agree": 1, "disagree": 0}}, "PBE0-D3(BJ) against ωB97M-V": {"on_each_member's_sign": {"agree": 2, "disagree": 0}, "on_each_pair's_order": {"agree": 1, "disagree": 0}, "mean_difference": 21.2, "mean_absolute_difference_as_percent_of_the_mean_size": 13.9, "mean_absolute_difference_in_changes_between_members_as_percent_of_their_mean_size": 9.5}, "r²SCAN-D4 against ωB97M-V": {"on_each_member's_sign": {"agree": 2, "disagree": 0}, "on_each_pair's_order": {"agree": 1, "disagree": 0}, "mean_difference": 27.0, "mean_absolute_difference_as_percent_of_the_mean_size": 17.7, "mean_absolute_difference_in_changes_between_members_as_percent_of_their_mean_size": 15.6}, "ωB97M(2) against ωB97M-V": {"on_each_member's_sign": {"agree": 2, "disagree": 0}, "on_each_pair's_order": {"agree": 1, "disagree": 0}, "mean_difference": 14.7, "mean_absolute_difference_as_percent_of_the_mean_size": 9.7, "mean_absolute_difference_in_changes_between_members_as_percent_of_their_mean_size": 25.8}, "CCSD(T) against ωB97M-V": {"on_each_member's_sign": {"agree": 2, "disagree": 0}, "on_each_pair's_order": {"agree": 1, "disagree": 0}, "mean_difference": 3.7, "mean_absolute_difference_as_percent_of_the_mean_size": 3.0, "mean_absolute_difference_in_changes_between_members_as_percent_of_their_mean_size": 33.5}}}, {"quantity": "the length of the bond that breaks, in Å", "methods_and_checks": ["Relaxed in PBE0-D3(BJ), in the DFT code. On 33 measured gas-phase bond lengths, PBE0-D3(BJ) is off by a mean of 0.009 Å (0.5%), and passes the marks that were set beforehand."], "members": [{"member": "Cr(CO)5(NH3)", "PBE0-D3(BJ)": 1.885}, {"member": "W(CO)5(NH3)", "PBE0-D3(BJ)": 2.036}]}]}